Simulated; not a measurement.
{"formula": "Ce2PaO6", "space_group": "Immm", "property": "plasma frequency and Fermi velocity", "method": {"name": "r²SCAN", "program": "The DFT code and BoltzTraP2 26.3.1", "known_error": "In our tests on 28 metals, its plasma frequencies missed the measured ones by 13% in the median and were mostly too high, most of all in the magnets Fe and FeSn, at 1.7 and 2.6 times the measured."}, "notes": ["BoltzTraP2 interpolated the bands from 711 irreducible k-points. The sums over the Fermi surface are at 300 K, without spin–orbit coupling. The plasma frequency is Drude's, unscreened. All electrons are taken to have one mean free path λ, which isn't calculated. Correlations that make electrons heavier are left out.", "In reality an actinide's 5f bands are much changed by spin–orbit coupling and by correlation, which are left out, so these figures are only a rough guide wherever those bands reach the Fermi level.", "These are the figures of the magnetic order that is given, and can change much with that order.", "Where Ce's 4f states lie at the Fermi level, their correlation can make the real velocity and plasma frequency far lower.", "The remaining notes are on the crystal's structure and ground state.", "Few compounds of Pa have been made, so a missing competing phase is likelier than usual.", "r²SCAN leaves the 4f electron of trivalent Ce at the Fermi level, which can make an insulator a metal. A partly filled 4f shell has several states in r²SCAN, and a calculation can end in one that is up to 0.1 eV per atom above the lowest.", "Without a U, r²SCAN can turn an insulating oxide or halide with moments into a metal.", "r²SCAN can give a metal moments that are too large, or that the real one lacks, and can choose the wrong order."], "caution": "The crystal's structure or ground state is in some doubt; see the notes after the results.", "values": {"plasma_frequency_eV": 0.89, "rms_fermi_velocity_1e5_m_per_s": 0.88, "resistivity_times_mean_free_path_1e-16_ohm_m2": 57.3, "lowest_plasma_frequency_eV": 0.26, "highest_plasma_frequency_eV": 1.38, "resistivity_times_mean_free_path_along_best_axis_1e-16_ohm_m2": 23.8, "resistivity_times_mean_free_path_along_worst_axis_1e-16_ohm_m2": 594, "spin_polarisation_of_current_percent": 100}, "structure": {"cell": {"a": 3.888, "b": 5.48, "c": 11.498}, "sites": [["Ce", "4i", 0, 0, 0.3331], ["Pa", "2a", 0, 0, 0], ["O", "4h", 0, 0.2641, 0.5], ["O", "8l", 0, 0.243, 0.1598]], "relaxed_in": "r²SCAN", "starting_structure": "a calculated one from the Alexandria database"}, "ground_state": {"method": "r²SCAN", "program": "dft", "energy_above_hull_meV_per_atom": 0, "magnetic_order": "ferromagnetic", "kind_of_order_is_decided_in_this_method": false}, "notes_on_the_results": {"notes": ["The plasma frequency is 1.38 eV along a, 0.62 along b and 0.26 along c, with a root mean square of 0.89.", "The resistivity times λ is 23.8 × 10⁻¹⁶ Ω m² along a, 115 along b and 594 along c, with a harmonic mean of 57.3.", "The mean plasma frequency is 0.89 eV for the majority spin and 0.00 eV for the minority spin, which add in squares. In these sums the two spins have 0.53 and 0.00 states per eV and atom. With one relaxation time, the current's spin polarisation is 100%, in favour of the majority spin.", "The remaining notes are on the crystal's structure and ground state.", "The magnetic order is undecided, since the lowest states are too close to rank with confidence.", "Spin–orbit coupling takes the ground state's density of states at the Fermi level from 0.52 to 0.77 per eV per atom. So large a change may come from a sharp peak, and is then unreliable."]}, "run_times": {"this_property": ["r²SCAN single point with band energies, 5 runs (9 atoms, 960 k-points, spin-polarised): from 28 s (bands at 110 k-points) to 43 s (bands at 320 k-points) on 16 vCPUs (Intel Xeon), summing to 2.9 min.", "BoltzTraP2, band interpolation and Boltzmann transport, 3 runs (9 atoms, 4 bands): from 3 s (110 irreducible k-points) to 7 s (711 irreducible k-points) on 4 vCPUs (Intel Xeon), summing to 14 s.", "Together these used 47 vCPU-minutes."]}}